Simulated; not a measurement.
{"formula": "BaMgGa2Al2", "space_group": "P-3m1", "property": "relaxed structure and formation energy", "method": {"name": "r²SCAN", "program": "dft", "known_error": "On alloys and other crystals with few anions or none in our tests, it missed measured formation enthalpies by 0.05 eV per atom and volumes by 1.5% on average. Its competing phases and elements may have used any of our builds. Put on one zero, their energies agreed within 0.13 meV per atom in nine of ten, but about one magnetic run in fifty ended in another state."}, "notes": ["The hull is built from a list of measured and predicted phases of these elements, in the same method. Most of those were relaxed by a learned potential and then loosely by DFT, which in a few left the potential's cell as it was.", "The states at the Fermi level are averaged over about 0.1 eV.", "The formation energy is relative to bcc Ba, hcp Mg, α-Ga and fcc Al.", "Our list of phases has no other structure of this formula, so none was compared."], "values": {"formation_energy_eV_per_atom": -0.301, "energy_above_hull_meV_per_atom": 67, "cohesive_energy_eV_per_atom": 3.07, "band_gap_eV": 0.0, "states_at_fermi_level_per_eV_per_atom": 0.49, "unenhanced_sommerfeld_coefficient_mJ_per_K2_per_mol_of_atoms": 1.15, "density_g_per_cm3": 4.24, "volume_Å3_per_atom": 23.19, "magnetic_order": "none", "dimensions_of_bonding": 3, "is_polar": false, "nearest_neighbours_Å": {"Ga–Al": 2.63, "Mg–Al": 2.95, "Ba–Ga": 3.53}, "neighbours": {"Ba": "6 Ga at 3.53 Å, 6 Al at 3.65 Å and 2 Mg at 3.88 Å", "Mg": "6 Al at 2.95 Å, 6 Ga at 3.03 Å and 2 Ba at 3.88 Å", "Ga": "4 Al (3 at 2.63 and 1 at 2.87 Å), 3 Mg at 3.03 Å and 3 Ba at 3.53 Å", "Al": "4 Ga (3 at 2.63 and 1 at 2.87 Å), 3 Mg at 2.95 Å and 3 Ba at 3.65 Å"}, "shortest_distances_of_other_pairs_Å": {"Al–Al": 3.77}, "lowest_mixture_of_other_formulas": [{"formula": "BaGa2Al2", "space_group": "I4/mmm", "share_of_atoms": 0.357, "formation_energy_eV_per_atom": -0.438, "structure_is_from": "the Materials Project"}, {"formula": "BaGaAl3", "space_group": "I4mm", "share_of_atoms": 0.238, "formation_energy_eV_per_atom": -0.362, "structure_is_from": "Alexandria"}, {"formula": "BaMgGa2Al", "space_group": "I-4m2", "share_of_atoms": 0.238, "formation_energy_eV_per_atom": -0.425, "structure_is_from": "Alexandria"}, {"formula": "Mg5Ga2", "space_group": "Ibam", "share_of_atoms": 0.167, "formation_energy_eV_per_atom": -0.142, "structure_is_from": "the Materials Project"}], "energy_above_that_mixture_meV_per_atom": 67}, "structure": {"cell": {"a": 4.55, "c": 7.759}, "sites": [["Ba", "1a", 0, 0, 0], ["Mg", "1b", 0, 0, 0.5], ["Ga", "2d", "1/3", "2/3", 0.3047], ["Al", "2d", "1/3", "2/3", 0.6742]], "relaxed_in": "r²SCAN", "before_relaxation": {"source": "a calculated one from the Alexandria database", "space_group": "P-3m1", "cell": {"a": 4.581, "c": 7.766}, "sites": [["Ba", "1a", 0, 0, 0], ["Mg", "1b", 0, 0, 0.5], ["Ga", "2d", "1/3", "2/3", 0.3002], ["Al", "2d", "1/3", "2/3", 0.6809]]}}, "notes_on_the_results": {"notes": ["DFT reaches this structure both by itself and after a learned potential has taken the relaxation's first steps. No distortion of lower symmetry was looked for, except any that an order of spins or orbitals brings, so the crystal may be unstable against one.", "No moments survive from a start with parallel spins."]}, "run_times": {"relaxation_and_ground_state": ["The learned potential PET-MAD, first guess at the structure, which DFT may not use (6 atoms): 11 s on 4 vCPUs (AMD EPYC).", "r²SCAN single point, 5 runs (6 atoms): from 6 s (288 k-points, light settings) to 14 s (847 k-points) on 4 vCPUs (AMD EPYC), summing to 48 s.", "r²SCAN relaxation, 2 runs (6 atoms): 8 s (144 k-points, 4 steps) and 15 s (320 k-points, 8 steps) on 4 vCPUs (AMD EPYC).", "r²SCAN relaxation (6 atoms, 847 k-points, 6 steps): 9 s on 16 vCPUs (AMD EPYC).", "r²SCAN single point with band energies (6 atoms, 375 k-points, bands at 202 k-points): 16 s on 4 vCPUs (AMD EPYC).", "Together these used 8.9 vCPU-minutes."]}}